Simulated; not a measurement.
{"title": "The residual resistivity of Ta (bcc) with In on sites of Ta, 12.0 for each 100 of all its sites", "composition, at.%": {"Ta": 88.0, "In": 12.0}, "the perfect crystal": "Ta (bcc), Im-3m (229)", "series": ["The residual resistivity of Ta (bcc) with In on sites of Ta", "The residual resistivity of Ta (bcc) with defects, about 12 for each 100 of all the crystal's sites", "The residual resistivity of metals with In on sites of the host, about 12 for each 100 of all the crystal's sites"], "method": "The Kubo–Greenwood formula, summed by our own script on the levels and velocities of plane-wave PAW DFT in VASP 6.6.1, in r²SCAN, PBEsol and LDA, all on structures that PBEsol relaxed at 400 eV on 2×2×2 k-points. Each method has one self-consistent run on each cell, on 8 other inequivalent k-points, at 400 eV, with a Gaussian smearing of 0.1 eV and the PBE PAW datasets In and Ta. The runs have no spin, and no moments were tried. A periodic cell conducts perfectly by itself, so each one's conductivity, as a mean over directions, was summed with an added scattering rate η of 0.1 to 0.5 eV (a Lorentzian's half width), and fitted to 1/(ρ + aη) + cη. The result is the cells' mean ρ, and the extrapolation is our own. The atoms are at rest, so it leaves out phonons, as well as grain boundaries, surfaces, spin–orbit coupling and localisation beyond the cell.", "structures found by": "Three supercells of different shapes each had 200 Ta sites. In each, 24 random Ta atoms were replaced by In. Each cell was shaken and relaxed on the learned potential PET-MAD, and PBEsol then relaxed its atoms and its cell. The disorder is frozen in, and wasn't annealed. We didn't calculate whether the crystal would hold so much, or would hold it in this form, so a real film may instead have other defects, clusters or a second phase.", "our tests": "We compared about 680 of our results with about 3 defects for each 100 sites, in PBEsol, with the dilute limit by another method and program, which they needn't match exactly. In hosts with ample carriers, about 530 defects with no spin gave a median of 0.99 times that limit, with four fifths between 0.78 and 1.22 times, and all between 0.3 and 2.5. Another 70 weak scatterers, whose limit is under 5 µΩ·cm, gave 0.8 to 2.3 times, and 34 that were run with spin 0.2 to 1.9. In semimetals and other hosts with few carriers, 46 gave 0.1 to 3.3 times. That leaves out the cases that we call unresolved and ten whose guests lay in another place, and no larger amount was compared. The functionals share these errors, so their spread is no bound on them.", "lab check": "This method narrowly passed its lab check on crystals. r²SCAN (or PBEsol, for three with moments) was off by a factor of 1.32 on average, where our limit for passing is 1.35, against the measured residual resistivities of 21 crystals with 2 to 26% of vacancies or solutes. It gave 0.6 to 1.3 times the measured value, but 3.5 times for one nitride whose perfect crystal is unstable. It put in the right order all ten pairs that differ only in amount, and whose measured values differ by over 20%. None had interstitials or exchanged atoms, and none was of NiAl, TiN, Ru, Mo, Rh or Ir.", "results": {"r²SCAN": {"the residual resistivity, in µΩ·cm": 79.8, "the same from each cell alone, µΩ·cm": [86.7, 82.2, 70.6], "the same from η of 0.2 to 0.6 eV, µΩ·cm": 80.0, "the same for the perfect crystal, which should give zero, µΩ·cm": 0.0, "states at the Fermi level, per eV and atom": 0.92, "the perfect crystal's states there": 1.2}, "PBEsol": {"the residual resistivity, in µΩ·cm": 75.6, "the same from each cell alone, µΩ·cm": [81.8, 78.3, 66.8], "the same from η of 0.2 to 0.6 eV, µΩ·cm": 75.7, "the same for the perfect crystal, which should give zero, µΩ·cm": 0.0, "states at the Fermi level, per eV and atom": 0.97, "the perfect crystal's states there": 1.3}, "LDA": {"the residual resistivity, in µΩ·cm": 73.7, "the same from each cell alone, µΩ·cm": [79.2, 76.7, 65.1], "the same from η of 0.2 to 0.6 eV, µΩ·cm": 73.7, "the same for the perfect crystal, which should give zero, µΩ·cm": 0.0, "states at the Fermi level, per eV and atom": 0.97, "the perfect crystal's states there": 1.3}}, "the methods' range, as % of their mean": 8, "the resistivity over the number of defects for each 100 of all the sites, µΩ·cm": {"r²SCAN": 6.6, "PBEsol": 6.3, "LDA": 6.1}, "each element's rough share of the states at the Fermi level within the atoms' spheres, in r²SCAN, %": {"Ta": 97, "In": 3}, "the relaxed cells, in PBEsol": {"density, g/cm³": 16.0, "the perfect crystal's density, g/cm³": 17.1, "swelling over the perfect crystal with as many sites, % by volume (unsure by 0.5 points or more)": 2.3, "the largest principal strain of any cell against the perfect crystal, at equal volumes, % (unsure by up to 2 points)": 0.4, "rms move of the atoms from their sites, Å": 0.09, "shortest and typical distance from an atom of the first element to the nearest of the second, Å": {"In–In": [2.89, 3.2], "In–Ta": [2.8, 2.88], "Ta–Ta": [2.68, 2.78]}}, "the first cell": {"vectors, Å": [[-3.287, -6.577, -13.253], [3.281, -13.154, 6.627], [-14.805, -1.651, 4.976]], "atoms, Å": [["In", -1.64, -14.86, -8.31], ["In", -13.12, -13.09, -6.57], ["In", -13.13, -19.78, 0.17], ["In", -9.81, -16.44, -3.19], ["In", -14.76, -14.8, -1.66], ["In", -9.85, -9.85, -6.64], ["In", -1.73, -8.22, -8.29], ["In", -0.02, -13.18, -3.32], ["In", -6.57, -16.47, 3.3], ["In", -0.01, -13.16, 0.06], ["In", -14.85, -8.14, -1.68], ["In", -13.18, -9.93, -0.08], ["In", -3.29, -6.61, -3.4], ["In", -3.28, -13.18, 3.32], ["In", -13.2, -9.84, 3.34], ["In", -11.44, -11.52, 5.06], ["In", -3.3, -6.6, 0.05], ["In", -6.6, -13.23, 6.63], ["In", -10.02, -6.52, 3.2], ["In", -6.51, -6.57, 3.27], ["In", -1.63, -1.63, -1.66], ["In", -9.84, -13.18, 9.88], ["In", -6.58, -9.72, 6.53], ["In", -1.7, -8.22, 4.97], ["Ta", -9.91, -19.72, -3.32], ["Ta", -8.18, -18.11, -4.95], ["Ta", -6.64, -16.49, -6.56], ["Ta", -6.6, -19.74, -3.3], ["Ta", -5.03, -18.1, -4.95], ["Ta", -3.29, -16.52, -6.55], ["Ta", -1.67, -18.07, -4.96], ["Ta", -14.79, -14.81, -4.98], ["Ta", -14.8, -18.15, -1.59], ["Ta", -13.1, -16.52, -3.35], ["Ta", -11.48, -14.77, -4.88], ["Ta", -9.87, -13.15, -6.67], ["Ta", -8.09, -11.52, -8.29], ["Ta", -6.57, -9.83, -9.94], ["Ta", -4.95, -8.22, -11.59], ["Ta", -11.53, -18.11, -1.61], ["Ta", -8.18, -14.7, -4.96], ["Ta", -6.62, -13.11, -6.57], ["Ta", -4.96, -11.52, -8.29], ["Ta", -3.35, -9.89, -9.99], ["Ta", -8.19, -18.19, -1.57], ["Ta", -6.59, -16.43, -3.31], ["Ta", -4.95, -14.81, -4.96], ["Ta", -3.31, -13.08, -6.56], ["Ta", -1.71, -11.51, -8.34], ["Ta", -4.97, -18.11, -1.66], ["Ta", -3.34, -16.46, -3.32], ["Ta", -1.72, -14.85, -4.99], ["Ta", -0.08, -16.36, -3.27], ["Ta", -16.46, -9.83, -6.57], ["Ta", -14.75, -8.3, -8.26], ["Ta", -14.82, -11.48, -4.92], ["Ta", -13.13, -9.9, -6.61], ["Ta", -11.59, -8.2, -8.36], ["Ta", -13.14, -13.14, -3.34], ["Ta", -11.44, -11.52, -4.86], ["Ta", -8.19, -8.16, -8.35], ["Ta", -6.56, -6.55, -9.96], ["Ta", -13.09, -16.54, -0.02], ["Ta", -11.58, -14.77, -1.58], ["Ta", -9.84, -13.18, -3.28], ["Ta", -8.2, -11.56, -4.9], ["Ta", -6.58, -9.87, -6.62], ["Ta", -4.97, -8.21, -8.24], ["Ta", -3.45, -6.59, -9.93], ["Ta", -11.45, -18.06, 1.72], ["Ta", -9.88, -16.43, 0.03], ["Ta", -8.14, -14.73, -1.54], ["Ta", -6.56, -13.15, -3.27], ["Ta", -4.96, -11.52, -4.93], ["Ta", -3.33, -9.94, -6.6], ["Ta", -8.26, -18.14, 1.57], ["Ta", -6.6, -16.46, -0.01], ["Ta", -4.94, -14.79, -1.63], ["Ta", -3.3, -13.18, -3.34], ["Ta", -1.72, -11.48, -4.98], ["Ta", -3.34, -16.45, -0.02], ["Ta", -1.76, -14.84, -1.63], ["Ta", -0.02, -16.43, -0.01], ["Ta", -14.63, -8.31, -4.94], ["Ta", -13.17, -6.6, -6.61], ["Ta", -14.83, -11.67, -1.7], ["Ta", -13.1, -9.93, -3.3], ["Ta", -11.56, -8.19, -4.9], ["Ta", -9.85, -6.62, -6.62], ["Ta", -13.07, -13.1, 0.04], ["Ta", -11.46, -11.56, -1.75], ["Ta", -9.83, -9.85, -3.29], ["Ta", -8.18, -8.14, -4.91], ["Ta", -6.58, -6.59, -6.66], ["Ta", -4.95, -4.89, -8.27], ["Ta", -13.11, -16.51, 3.33], ["Ta", -11.51, -14.79, 1.67], ["Ta", -9.88, -13.15, 0.01], ["Ta", -8.22, -11.52, -1.65], ["Ta", -6.59, -9.88, -3.31], ["Ta", -5.0, -8.28, -5.03], ["Ta", -3.36, -6.54, -6.59], ["Ta", -9.89, -16.46, 3.31], ["Ta", -8.24, -14.77, 1.6], ["Ta", -6.58, -13.12, 0.02], ["Ta", -4.91, -11.49, -1.65], ["Ta", -3.31, -9.85, -3.32], ["Ta", -1.63, -8.37, -5.03], ["Ta", -4.92, -14.8, 1.55], ["Ta", -3.28, -13.16, 0.0], ["Ta", -1.72, -11.44, -1.62], ["Ta", -0.06, -9.92, -3.32], ["Ta", -1.67, -14.94, 1.68], ["Ta", 1.66, -14.88, 1.69], ["Ta", -16.54, -6.49, -3.36], ["Ta", -13.1, -6.54, -3.33], ["Ta", -11.42, -8.17, -1.7], ["Ta", -9.86, -6.57, -3.33], ["Ta", -8.17, -5.02, -5.03], ["Ta", -13.09, -13.16, 3.28], ["Ta", -11.44, -11.53, 1.67], ["Ta", -9.86, -9.88, 0.0], ["Ta", -8.19, -8.21, -1.64], ["Ta", -6.57, -6.59, -3.3], ["Ta", -5.02, -4.87, -5.01], ["Ta", -11.52, -14.78, 5.0], ["Ta", -9.88, -13.21, 3.28], ["Ta", -8.23, -11.49, 1.69], ["Ta", -6.6, -9.88, -0.02], ["Ta", -5.01, -8.28, -1.65], ["Ta", -1.68, -4.81, -4.98], ["Ta", -9.92, -16.44, 6.59], ["Ta", -8.32, -14.82, 4.94], ["Ta", -6.57, -13.21, 3.34], ["Ta", -5.0, -11.49, 1.64], ["Ta", -3.28, -9.86, 0.0], ["Ta", -1.59, -8.32, -1.68], ["Ta", -4.87, -14.88, 5.03], ["Ta", -1.67, -11.42, 1.68], ["Ta", -0.01, -9.91, 0.07], ["Ta", -1.62, -14.88, 5.01], ["Ta", -0.06, -13.09, 3.32], ["Ta", 1.65, -11.51, 1.76], ["Ta", -14.8, -4.94, -1.67], ["Ta", -14.87, -8.13, 1.63], ["Ta", -13.12, -6.57, 0.04], ["Ta", -11.55, -5.01, -1.61], ["Ta", -11.53, -8.26, 1.56], ["Ta", -9.87, -6.58, -0.02], ["Ta", -8.15, -4.98, -1.58], ["Ta", -6.59, -3.31, -3.31], ["Ta", -9.86, -9.8, 3.27], ["Ta", -8.24, -8.26, 1.58], ["Ta", -6.55, -6.59, 0.03], ["Ta", -5.0, -4.91, -1.66], ["Ta", -3.34, -3.31, -3.32], ["Ta", -11.52, -14.8, 8.18], ["Ta", -9.77, -13.21, 6.68], ["Ta", -8.24, -11.5, 4.89], ["Ta", -6.59, -9.85, 3.34], ["Ta", -4.93, -8.38, 1.65], ["Ta", -1.57, -4.94, -1.66], ["Ta", -8.21, -14.95, 8.3], ["Ta", -4.94, -11.5, 4.97], ["Ta", -3.36, -9.91, 3.29], ["Ta", -1.59, -8.29, 1.71], ["Ta", 0.0, -6.53, 0.1], ["Ta", -3.3, -13.15, 6.62], ["Ta", -1.63, -11.48, 5.03], ["Ta", -0.02, -9.99, 3.26], ["Ta", -0.02, -13.08, 6.68], ["Ta", 1.67, -11.51, 4.96], ["Ta", -14.76, -5.01, 1.64], ["Ta", -13.17, -6.61, 3.31], ["Ta", -11.6, -4.83, 1.57], ["Ta", -9.87, -3.31, -0.03], ["Ta", -13.22, -9.83, 6.67], ["Ta", -11.52, -8.2, 5.05], ["Ta", -8.22, -4.85, 1.59], ["Ta", -6.55, -3.28, 0.0], ["Ta", -11.41, -11.47, 8.18], ["Ta", -9.79, -9.75, 6.65], ["Ta", -8.33, -8.17, 4.86], ["Ta", -4.93, -4.78, 1.66], ["Ta", -3.3, -3.32, 0.02], ["Ta", -8.21, -11.43, 8.22], ["Ta", -4.8, -8.19, 4.92], ["Ta", -3.34, -6.53, 3.22], ["Ta", -1.65, -4.88, 1.68], ["Ta", 0.08, -3.29, 0.05], ["Ta", 0.0, -6.48, 3.28], ["Ta", -13.2, -3.26, 3.33], ["Ta", -13.14, -6.57, 6.64], ["Ta", -11.62, -4.83, 5.0], ["Ta", -9.88, -3.31, 3.32], ["Ta", -8.19, -1.72, 1.71], ["Ta", -8.27, -4.92, 4.9], ["Ta", -6.58, -3.29, 3.34], ["Ta", -4.96, -1.64, 1.66], ["Ta", -0.04, -19.69, -6.54]]}, "run_times": ["relaxations with the learned potential PET-MAD, and not DFT, 4 runs (200 atoms): 30 to 104 s each on 4 vCPUs (AMD EPYC).", "PBEsol relaxation, in VASP, 5 runs (200 atoms): 259 to 3,374 s each on 32 vCPUs (AMD EPYC, Intel Xeon).", "r²SCAN single point with optical matrix elements, in VASP, 6 runs (200 atoms): 2,483 to 3,719 s each on 32 vCPUs (AMD EPYC, Intel Xeon).", "PBEsol single point with optical matrix elements, in VASP, 6 runs (200 atoms): 925 to 3,014 s each on 32 vCPUs (AMD EPYC, Intel Xeon).", "LDA single point with optical matrix elements, in VASP, 6 runs (200 atoms): 1,363 to 2,162 s each on 32 vCPUs (AMD EPYC, Intel Xeon)."]}